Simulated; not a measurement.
{"formula": "In(IO3)2(OH)·H2O", "space_group": "P-1", "property": "refractive index and optical absorption", "method": {"name": "r²SCAN+rVV10 by independent particles, moved to HSE06's gap, without excitons, local fields, phonons or spin–orbit coupling", "program": "dft", "known_error": "In our tests on 54 crystals with direct gaps over 1.2 eV, it missed the refractive index measured below the gap by 3% on average, while Abbe numbers were about a quarter too high, and absorption near the edge was often only half the measured."}, "notes": ["Local fields would lower the index and the absorption most for light polarised perpendicular to its chains. If p, d or f levels of I form a band edge, spin–orbit coupling mixes them, which can brighten a weak or forbidden transition, though not one that parity forbids, and can shrink the spread between polarisations.", "Coordinates of k are in the reciprocal axes of the conventional cell.", "The remaining notes are on the crystal's structure and ground state.", "The gap in r²SCAN+rVV10 is typically 20 to 30% too narrow, by our tests."], "values": {"refractive_index_at_long_wavelengths": 1.9, "electronic_permittivity": 3.62, "refractive_index_at_589_nm": 1.94, "refractive_index_at_589_nm_by_polarisation": {"at 38° from b": 1.82, "at 52° from a": 1.98, "at 5° from c": 2.02}, "birefringence_at_long_wavelengths": 0.179, "birefringence_at_589_nm": 0.197, "abbe_number": 30, "onset_of_direct_absorption_at_1_per_μm_eV": 5.21, "onset_above_band_gap_eV": 0.22, "onset_of_direct_absorption_at_10_per_μm_eV": 5.37, "direct_absorption_at_589_nm_per_μm": 0, "efficiency_of_an_ideal_solar_cell_0.5_μm_thick_by_direct_absorption_percent": 0.0}, "structure": {"cell": {"a": 6.632, "b": 7.277, "c": 7.666, "alpha": 101.12, "beta": 92.41, "gamma": 105.11}, "sites": [["In", "1a", 0, 0, 0], ["In", "1b", 0, 0, 0.5], ["H", "2i", 0.0243, 0.2523, 0.2977], ["H", "2i", 0.1867, 0.5438, 0.4493], ["H", "2i", 0.2384, 0.517, 0.2555], ["I", "2i", 0.2812, 0.4415, 0.8358], ["I", "2i", 0.4831, 0.0229, 0.2629], ["O", "2i", 0.0431, 0.8911, 0.7302], ["O", "2i", 0.1215, 0.4906, 0.3284], ["O", "2i", 0.1207, 0.2952, 0.9725], ["O", "2i", 0.1949, 0.2877, 0.6155], ["O", "2i", 0.2917, 0.9362, 0.4164], ["O", "2i", 0.3028, 0.9594, 0.059], ["O", "2i", 0.4751, 0.6293, 0.1431], ["O", "2i", 0.4805, 0.7188, 0.6771]], "relaxed_in": "r²SCAN+rVV10", "starting_structure": "a measured one from the Crystallography Open Database"}, "ground_state": {"method": "r²SCAN+rVV10", "program": "dft", "energy_above_hull_meV_per_atom": 6, "magnetic_order": "none"}, "notes_on_the_results": {"notes": ["Every transition is moved up by 1.03 eV, which makes the least direct gap 5.16 eV, as in HSE06. The band gap in HSE06 is 4.99 eV, and without phonons nothing is absorbed between the two.", "The transition across r²SCAN+rVV10's least direct gap, at a point near k = (−0.23, 0.14, 0.49), is weak: its Kane energy 2|p|²/m is 0.12 eV, as a mean over polarisations. The first transition at that point whose mean Kane energy is 1 eV or more lies 0.57 eV higher.", "Some polarisation reaches 1 per μm at 5.18 eV, and at 5.34 eV all of them do, a spread of 0.16 eV. The first polarisation lies at 14° from c and the last at 21° from a, 80° apart.", "Up to 12 eV, the mean ε₂, smoothed, has peaks of 4.6 at 6.5 eV and 4.7 at 7.6 eV.", "The onsets share the error of HSE06's gap. In our tests on crystals other than halides to which it gave 4 to 6 eV, HSE06 missed 14 measured band gaps by 0.4 eV on average, nearly always too narrow, and 28 edges of absorption by as much, either way."]}, "run_times": {"this_property": ["HSE06 single point with band energies (28 atoms, 18 k-points, bands at 10 k-points): 42 s on 16 vCPUs (AMD EPYC).", "r²SCAN+rVV10 single point with independent-particle optics, 2 runs (28 atoms, 60 k-points): 34 s (1 k-point for the optics, 47 empty bands) and 3.6 min (78 empty bands) on 16 vCPUs (AMD EPYC).", "Together these used 79 vCPU-minutes."]}}